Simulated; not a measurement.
{"formula": "HfZnGe2", "space_group": "P4/nmm", "property": "Bader charges", "method": {"name": "r²SCAN, with Bader's analysis of the density", "program": "our DFT code", "known_error": "In our tests on over 100 crystals, our DFT code's and VASP's mean charges of an element differed by 0.01 e in the median, and by about 0.3 e at most, in perchlorates, where our DFT code's match a calculation with all the electrons."}, "notes": ["Sites are numbered by element in the order of the structure's list, and are given only where an element's atoms differ by 0.05 e or more.", "A Bader charge is not an oxidation state: in a salt it's usually smaller, and in an alloy it also counts how the atoms share the space.", "Our own script averages the atoms' charges, and gives any maximum of the density on a bond between two like atoms of a non-metal or metalloid to those atoms.", "Electrons between the atoms, as in an electride, count as an atom's unless the density has a maximum there.", "The values leave out spin–orbit coupling."], "structure": {"origin_choice": 2, "cell": {"a": 3.79, "c": 9.409}, "sites": [["Hf", "2c", 0.25, 0.25, 0.2719], ["Zn", "2a", 0.75, 0.25, 0], ["Ge", "2b", 0.75, 0.25, 0.5], ["Ge", "2c", 0.25, 0.25, 0.807]], "relaxed_in": "r²SCAN", "starting_structure": "a calculated one from the Alexandria database"}, "values": {"mean_charges_e": {"Hf": 1.54, "Zn": 0.06, "Ge": -0.8}, "charges_of_unlike_sites_e": {"Ge1": -0.59, "Ge2": -1.0}, "mean_basin_volumes_Å3": {"Hf": 14.3, "Zn": 13.9, "Ge": 19.7}}, "ground_state": {"method": "r²SCAN", "program": "our DFT code", "energy_above_hull_meV_per_atom": 6, "magnetic_order": "none"}, "run_times": {"this_property": ["Our DFT code, r²SCAN single point with Bader charges (8 atoms, 648 k-points): 27 s on 4 vCPUs (AMD EPYC)."]}}